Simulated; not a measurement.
{"formula": "CeLuO3", "space_group": "Pnma", "property": "relaxed structure and formation energy", "method": {"name": "r²SCAN+U (U = 1 eV on Ce)", "program": "dft", "known_error": "On oxides and halides of Ce and uranium in our tests, it missed measured formation enthalpies by 0.04 eV per atom on average."}, "notes": ["A learned potential took the relaxation's first steps, and DFT finished it. No distortion of lower symmetry was looked for, except any that an order of spins or orbitals brings, so the crystal may be unstable against one.", "The hull is built from a list of measured and predicted phases of these elements, in the same method. Most of those were relaxed by a learned potential and then loosely by DFT, which in a few left the potential's cell as it was.", "The energies of the metals with a U, and of O₂, F₂ and Cl₂, each have a shift that is fitted to measured formation enthalpies.", "A label such as O1 counts that element's sites, in the structure's order.", "The formation energy is relative to Ce's fitted energy, hcp Lu (ferromagnetic in r²SCAN, unlike the real metal; the moments lower that metal by about 25 meV per Lu atom) and O₂'s fitted energy.", "Our list of phases has no other structure of this formula, so none was compared.", "The relaxed crystal is itself among the listed phases, one from the Materials Project.", "The electrons with a U may settle in several states, and this is the lowest that a search found in this cell. The moment on Ce is the spin alone, without the orbital moment, which opposes the spin and is usually larger.", "In our tests on UO₂, CeO₂ and CeF₃, the gap in r²SCAN+U was about 1 to 3 eV too narrow (against the measured gaps in Chen and Kaltsoyannis, J. Phys. Chem. C 126, 11426, 2022; Lukens et al., Chemical Science, 2023; and Itoh et al., Journal of Luminescence, 2009).", "r²SCAN+U can choose the wrong magnetic order, or give one to a crystal that really has none."], "caution": "Some of these results are doubtful; see the notes after them.", "structure": {"cell": {"a": 5.998, "b": 8.332, "c": 5.778}, "sites": [["Ce", "4c", 0.0478, 0.25, 0.4866], ["Lu", "4a", 0, 0, 0], ["O", "4c", 0.4456, 0.25, 0.6244], ["O", "8d", 0.1929, 0.5649, 0.6901]], "relaxed_in": "r²SCAN+U (U = 1 eV on Ce)", "before_relaxation": {"source": "a calculated one from the Materials Project", "space_group": "Pnma", "cell": {"a": 5.99, "b": 8.345, "c": 5.77}, "sites": [["Ce", "4c", 0.0547, 0.25, 0.4869], ["Lu", "4a", 0, 0, 0], ["O", "4c", 0.448, 0.25, 0.6245], ["O", "8d", 0.1891, 0.5647, 0.6871]]}}, "values": {"formation_energy_eV_per_atom": -3.861, "energy_above_hull_meV_per_atom": 11, "band_gap_eV": 1.79, "gap_is_direct": true, "least_direct_gap_eV": 1.79, "density_g_per_cm3": 8.35, "volume_Å3_per_atom": 14.44, "magnetic_order": "ferromagnetic", "kind_of_order_is_decided_in_this_method": false, "net_moment_μB_per_formula_unit": 1.0, "dimensions_of_bonding": 3, "is_polar": false, "nearest_neighbours_Å": {"Lu–O": 2.2, "Ce–O": 2.33}, "neighbours": {"Ce": "8 O at 2.33 to 3.00 Å [1 more O at 3.58 Å]", "Lu": "6 O (2 at 2.20, 2 at 2.21 and 2 at 2.23 Å) [LuO₆ octahedron, angles 87 to 93°]", "O1": "2 Lu at 2.23 Å and 2 Ce at 2.33 and 2.52 Å", "O2": "2 Lu at 2.20 and 2.21 Å and 3 Ce (1 at 2.35, 1 at 2.78 and 1 at 3.00 Å)"}, "shortest_distances_of_other_pairs_Å": {"Ce–Lu": 3.42}, "lowest_mixture_of_other_formulas": [{"formula": "Ce2O3", "space_group": "Ia-3", "share_of_atoms": 0.5, "formation_energy_eV_per_atom": -3.795, "structure_is_from": "the Materials Project"}, {"formula": "Lu2O3", "space_group": "Ia-3", "share_of_atoms": 0.5, "formation_energy_eV_per_atom": -3.949, "structure_is_from": "the Materials Project"}], "energy_above_that_mixture_meV_per_atom": 11}, "notes_on_the_results": {"notes": ["The lowest orders that were compared lie within 1 meV per magnetic atom of each other, so in this method the crystal would order only below about 10 K, if at all, unless other pairs of spins couple more strongly.", "Through its 8 O, Ce shares faces with 2 Lu, edges with 4 Ce and 4 Lu, and corners with 6 Ce and 2 Lu. Through its 6 O, Lu shares faces with 2 Ce, edges with 4 Ce, and corners with 2 Ce and 6 Lu (Lu–O–Lu 138 to 141°).", "The magnetic order is undecided, since the lowest states are too close to rank with confidence.", "The gap depends on the order: in r²SCAN+U and on the same k-points, another state, with opposed spins and no net moment, has a gap that is 0.12 eV wider.", "Occupations of the f shells' natural orbitals, out of 1 for each spin, with U = 1 eV on Ce: Ce, majority 0.99, 0.03 × 2, 0.02 × 2, 0.01 × 2 and minority 0.02 × 3, 0.01 × 3, 0.00.", "The band gap is direct, at Γ. Both edges of the gap belong to the majority spin."]}, "run_times": {"relaxation_and_ground_state": ["The learned potential PET-MAD, first guess at the structure, which DFT may not use (20 atoms): 12 s on 4 vCPUs (Intel Xeon).", "r²SCAN+U single point, 11 runs (spin-polarised): from 40 s (20 atoms, 36 k-points) to 4.5 min (20 atoms, 160 k-points) on 16 vCPUs (Intel Xeon), summing to 18 min.", "r²SCAN+U single point, 13 runs: from 46 s (20 atoms, 32 k-points, spin-polarised, light settings) to 5.0 min (20 atoms, 160 k-points, spin-polarised) on 4 vCPUs, summing to 32 min.", "r²SCAN+U single point (40 atoms, 80 k-points, spin-polarised): 34 s on one H100 GPU.", "r²SCAN+U search for the lowest filling of the orbitals, 2 runs (20 atoms, 8 k-points, spin-polarised, light settings): 21 s to 6.8 min each on 4 vCPUs.", "r²SCAN+U relaxation (20 atoms, 36 k-points, spin-polarised, 8 steps): 8.8 min on 4 vCPUs (Intel Xeon 6975P-C).", "r²SCAN+U single point with band energies, 2 runs (20 atoms, 160 k-points, spin-polarised): 2.7 min (bands at 4 k-points) and 4.6 min (bands at 72 k-points) on 4 vCPUs (Intel Xeon 6975P-C).", "Together these used 8.5 vCPU-hours and 34 s of an H100."]}}